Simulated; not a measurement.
{"formula": "In5Ga5Sn", "space_group": "P-6m2", "property": "Bader charges", "method": {"name": "r²SCAN, with Bader's analysis of the density", "program": "our DFT code", "known_error": "In our tests on over 100 crystals, our DFT code's and VASP's mean charges of an element differed by 0.01 e in the median, and by about 0.3 e at most, in perchlorates, where our DFT code's match a calculation with all the electrons."}, "notes": ["Sites are numbered by element in the order of the structure's list, and are given only where an element's atoms differ by 0.05 e or more.", "A Bader charge is not an oxidation state: in a salt it's usually smaller, and in an alloy it also counts how the atoms share the space.", "Our own script averages the atoms' charges, and gives any maximum of the density on a bond between two like atoms of a non-metal or metalloid to those atoms.", "Electrons between the atoms, as in an electride, count as an atom's unless the density has a maximum there.", "The values leave out spin–orbit coupling.", "The remaining notes are on the crystal's structure and ground state.", "r²SCAN puts grey tin, the reference for Sn, about 0.1 eV per atom too far below white tin, the metal (against the real difference in Mehl et al., arXiv:2010.07168). So a metal's formation energy can be about 0.1 eV too high for each Sn atom, as our fit to measured intermetallics also finds, with a wide scatter. That changes its energy above the hull only where elemental Sn is a competing phase."], "structure": {"cell": {"a": 5.495, "c": 9.784}, "sites": [["In", "1a", 0, 0, 0], ["In", "2h", "1/3", "2/3", 0.3228], ["In", "2i", "2/3", "1/3", 0.1712], ["Ga", "2g", 0, 0, 0.2833], ["Ga", "3k", 0.8266, 0.1734, 0.5], ["Sn", "1c", "1/3", "2/3", 0]], "relaxed_in": "r²SCAN", "starting_structure": "a calculated one from the Alexandria database"}, "values": {"mean_charges_e": {"In": 0.19, "Ga": -0.14, "Sn": -0.23}, "charges_of_unlike_sites_e": {"In1": 0.13, "In2": 0.19, "In3": 0.21, "Ga1": -0.19, "Ga2": -0.11}, "mean_basin_volumes_Å3": {"In": 25.5, "Ga": 19.6, "Sn": 30.4}}, "ground_state": {"method": "r²SCAN", "program": "our DFT code", "energy_above_hull_meV_per_atom": 103, "magnetic_order": "none"}, "run_times": {"this_property": ["Our DFT code, r²SCAN single point with Bader charges (11 atoms, 405 k-points): 19 s on 4 vCPUs (AMD EPYC)."]}}